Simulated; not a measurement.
{"formula": "Y2ScHfN4", "space_group": "P2/m", "property": "relaxed structure and formation energy", "method": {"name": "r²SCAN", "program": "dft", "known_error": "On compounds other than oxides and halides in our tests, it missed measured formation enthalpies by 0.06 eV per atom and volumes by 1.6% on average. Its competing phases and elements may have used any of our builds. Put on one zero, their energies agreed within 0.13 meV per atom in nine of ten, but about one magnetic run in fifty ended in another state."}, "notes": ["A learned potential took the relaxation's first steps, and DFT finished it. No distortion of lower symmetry was looked for, except any that an order of spins or orbitals brings, so the crystal may be unstable against one.", "The values with spin–orbit coupling rest on a further run, with no atom moved. All the others leave it out.", "The hull is built from a list of measured and predicted phases of these elements, in the same method. Most of those were relaxed by a learned potential and then loosely by DFT, which in a few left the potential's cell as it was.", "In our tests the cohesive energies of 22 transition metals missed by 0.4 eV per atom on average, and a compound carries its elements' errors in proportion.", "The states at the Fermi level are averaged over about 0.1 eV.", "A label such as Y1 counts that element's sites, in the structure's order.", "Our list of phases has no other structure of this formula, so none was compared."], "values": {"formation_energy_eV_per_atom": -2.029, "energy_above_hull_meV_per_atom": 20, "cohesive_energy_eV_per_atom": 6.75, "band_gap_eV": 0.0, "states_at_fermi_level_per_eV_per_atom": 0.14, "unenhanced_sommerfeld_coefficient_mJ_per_K2_per_mol_of_atoms": 0.34, "density_g_per_cm3": 7.36, "volume_Å3_per_atom": 12.9, "magnetic_order": "none", "formation_energy_with_spin_orbit_eV_per_atom": -2.028, "band_gap_with_spin_orbit_eV": 0.0, "states_at_fermi_level_with_spin_orbit_per_eV_per_atom": 0.14, "dimensions_of_bonding": 3, "is_polar": false, "nearest_neighbours_Å": {"Hf–N": 2.26, "Sc–N": 2.3, "Y–N": 2.39}, "neighbours": {"Y1": "6 N (4 at 2.42 and 2 at 2.43 Å), 6 Y at 3.31 Å, 4 Sc at 3.33 Å and 2 Hf at 3.33 Å [YN₆ octahedron, angles 86 to 94°]", "Y2": "6 N (2 at 2.39 and 4 at 2.40 Å), 6 Y at 3.31 Å, 4 Hf at 3.33 Å and 2 Sc at 3.33 Å [YN₆ octahedron, angles 86 to 94°]", "Sc": "6 N at 2.30 Å, 4 Hf at 3.31 Å, 2 Sc at 3.31 Å and 6 Y at 3.33 Å [ScN₆ octahedron, angles 86 to 94°]", "Hf": "6 N (2 at 2.26 and 4 at 2.27 Å), 4 Sc at 3.31 Å, 2 Hf at 3.31 Å and 6 Y at 3.33 Å [HfN₆ octahedron, angles 87 to 93°]", "N1": "1 Hf at 2.26 Å, 2 Sc at 2.30 Å and 3 Y (2 at 2.40 and 1 at 2.43 Å)", "N2": "2 Hf at 2.27 Å, 1 Sc at 2.30 Å and 3 Y (1 at 2.39 and 2 at 2.42 Å)"}, "lowest_mixture_of_other_formulas": [{"formula": "Y5HfN6", "space_group": "C2/m", "share_of_atoms": 0.6, "formation_energy_eV_per_atom": -1.98, "structure_is_from": "Alexandria"}, {"formula": "Sc5Hf3N8", "space_group": "R-3m", "share_of_atoms": 0.4, "formation_energy_eV_per_atom": -2.153, "structure_is_from": "Alexandria"}], "energy_above_that_mixture_meV_per_atom": 20}, "structure": {"cell": {"a": 5.725, "b": 3.308, "c": 5.772, "beta": 109.24}, "sites": [["Y", "1a", 0, 0, 0], ["Y", "1e", 0.5, 0.5, 0], ["Sc", "1f", 0, 0.5, 0.5], ["Hf", "1g", 0.5, 0, 0.5], ["N", "2m", 0.2486, 0, 0.7306], ["N", "2n", 0.2611, 0.5, 0.2714]], "relaxed_in": "r²SCAN", "before_relaxation": {"source": "a calculated one from the Alexandria database", "space_group": "P2/m", "cell": {"a": 5.749, "b": 3.322, "c": 5.794, "beta": 109.21}, "sites": [["Y", "1a", 0, 0, 0], ["Y", "1e", 0.5, 0.5, 0], ["Sc", "1f", 0, 0.5, 0.5], ["Hf", "1g", 0.5, 0, 0.5], ["N", "2m", 0.2486, 0, 0.7299], ["N", "2n", 0.2617, 0.5, 0.2724]]}}, "notes_on_the_results": {"notes": ["Through its 6 N, Y1 shares edges with 6 Y, 4 Sc and 2 Hf, and corners with 6 Hf. Through its 6 N, Y2 shares edges with 6 Y, 2 Sc and 4 Hf, and corners with 6 Sc. Through its 6 N, Sc shares edges with 6 Y, 2 Sc and 4 Hf, and corners with 6 Y. Through its 6 N, Hf shares edges with 6 Y, 4 Sc and 2 Hf, and corners with 6 Y.", "The formation energy is relative to hcp Y (ferromagnetic in r²SCAN, unlike the real metal; the moments lower that metal by about 40 meV per Y atom), hcp Sc (ferromagnetic in r²SCAN, unlike the real metal; the moments lower that metal by about 40 meV per Sc atom), hcp Hf and N₂ molecules.", "No lower state came from starting with parallel spins."]}, "run_times": {"relaxation_and_ground_state": ["The learned potential PET-MAD, first guess at the structure, which DFT may not use (8 atoms): 10 s on 4 vCPUs (Intel Xeon).", "r²SCAN single point, 4 runs (8 atoms): from 20 s to 40 s (both of those: 324 k-points, spin-polarised, light settings) on 4 vCPUs (Intel Xeon), summing to 1.8 min.", "r²SCAN single point (8 atoms, 864 k-points): 10 s on 16 vCPUs (AMD EPYC).", "r²SCAN relaxation, 2 runs (8 atoms): 11 s (384 k-points, 5 steps) and 15 s (864 k-points, 4 steps) on 16 vCPUs (AMD EPYC).", "r²SCAN single point with band energies (8 atoms, 420 k-points, bands at 540 k-points): 11 s on 16 vCPUs (AMD EPYC).", "r²SCAN single point with density of states (8 atoms, 180 k-points, 1,440-point k-mesh for the density of states): 9 s on 16 vCPUs (AMD EPYC).", "r²SCAN+SOC single point with density of states (8 atoms, 180 k-points, 1,440-point k-mesh for the density of states): 27 s on 16 vCPUs (AMD EPYC).", "Together these used 30 vCPU-minutes."]}}